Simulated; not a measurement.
{"formula": "Lu2CdSe4", "space_group": "Fd-3m", "property": "Bader charges", "method": {"name": "r²SCAN+rVV10, with Bader's analysis of the density", "program": "our DFT code", "known_error": "In our tests on over 100 crystals, our DFT code's and VASP's mean charges of an element differed by 0.01 e in the median, and by about 0.3 e at most, in perchlorates, where our DFT code's match a calculation with all the electrons."}, "notes": ["A Bader charge is not an oxidation state: in a salt it's usually smaller, and in an alloy it also counts how the atoms share the space.", "Our own script averages the atoms' charges, and gives any maximum of the density on a bond between two like atoms of a non-metal or metalloid to those atoms."], "caution": "The crystal's structure or ground state is in some doubt; see the notes after the results.", "structure": {"origin_choice": 2, "cell": {"a": 11.498}, "sites": [["Lu", "16c", 0, 0, 0], ["Cd", "8b", 0.375, 0.375, 0.375], ["Se", "32e", 0.2426, 0.2426, 0.2426]], "relaxed_in": "r²SCAN+rVV10", "starting_structure": "a calculated one from the Materials Project"}, "values": {"mean_charges_e": {"Lu": 1.93, "Cd": 0.89, "Se": -1.19}, "mean_basin_volumes_Å3": {"Lu": 14.5, "Cd": 22.2, "Se": 34.7}}, "ground_state": {"method": "r²SCAN+rVV10", "program": "our DFT code", "energy_above_hull_meV_per_atom": 0, "magnetic_order": "none"}, "notes_on_the_results": {"notes": ["The remaining notes are on the crystal's structure and ground state.", "At its size, the gap in r²SCAN+rVV10 is typically 20 to 40% too narrow, by our tests, and can be under half the real one."]}, "run_times": {"this_property": ["Our DFT code, r²SCAN+rVV10 single point with Bader charges (14 atoms, 5×5×5 k-mesh): 32 s on 4 vCPUs (AMD EPYC)."]}}